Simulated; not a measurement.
{"series": "recombinative desorption, as the reaction changes (crystal: Si; face: (001)-2×1; cover of the other sites: H; site: the two atoms of one dimer; strain: strained by +1.5% in its plane)", "what_changes": "the reaction", "about": "These values are gathered from the members' own records, and the series may have further members that aren't given here. A pair of members is compared in the methods that have both. The methods disagree on it if two put it in opposite orders, each by more than any stated margin, and it's otherwise too close to tell if one is within that margin. Signs are counted likewise. A percentage is null where the mean size is within the margin. Agreement between methods doesn't show that they're right.", "quantities": [{"quantity": "the largest rise on the whole way from the reactants to the products, any desorption included, in eV", "methods_and_checks": ["Plane-wave PAW DFT on slabs in the DFT code, with no zero-point terms. A learned potential proposed the structures, r²SCAN+rVV10 converged them, and any other method is a single point on those. This sort of step missed our check against measurements. Against 6 measured barriers to the desorption of H₂ from Si, Ge and diamond, and of HCl and HBr from Ge, with zero-point terms added and the lowest of our mechanisms for each, r²SCAN+rVV10 was off by 0.33 eV on average (15% of their mean size), and too high in 4. On the same structures the error was 0.34 eV (15%) in HSE06-D3(BJ), 0.43 eV (19%) in rev-vdW-DF2, 0.49 eV (21%) in RPBE. Of 8 differences over 0.3 eV between those cases, r²SCAN+rVV10 had the right sign in 8, and was off by 0.63 eV (39%) on average. Most of the references rest on desorption peaks with an assumed prefactor, and are uncertain by about 15%. The largest misses, on diamond, are each for one mechanism. RPBE has no dispersion term, so can put a state that dispersion binds, as it does a large adsorbed molecule, far too high. The methods' agreement is therefore also counted without it. A value “on a cluster” is a hybrid's on the slab, corrected to the named method on a cluster that is cut from it, and so isn't independent of that hybrid's."], "members": [{"member": "Cl* + H* → HCl(g), at the two atoms of one dimer (Si–Cl and Si–H)", "note": "No saddle was found. Its own record lists a doubt. In one of its states a bare dimer is flat, and the methods disagree on what that costs.", "r²SCAN+rVV10": 3.06, "CCSD(T) on a cluster": 2.95, "HSE06-D3(BJ)": 3.0, "rev-vdW-DF2": 2.81, "RPBE": 2.52, "ωB97M-V on a cluster": 3.12}, {"member": "H* + H* → H₂(g), at the two atoms of one dimer (Si–H and Si–H)", "r²SCAN+rVV10": 2.68, "CCSD(T) on a cluster": 2.87, "HSE06-D3(BJ)": 2.64, "rev-vdW-DF2": 2.51, "RPBE": 2.53, "ωB97M-V on a cluster": 2.85}], "agreement": {"margin": 0.03, "all methods but CCSD(T) on a cluster and RPBE and ωB97M-V on a cluster": {"on_each_member's_sign": {"agree": 2, "disagree": 0}, "on_each_pair's_order": {"agree": 1, "disagree": 0}}, "all methods": {"on_each_member's_sign": {"agree": 2, "disagree": 0}, "on_each_pair's_order": {"agree": 0, "disagree": 0, "too_close_to_tell": 1}}, "HSE06-D3(BJ) against r²SCAN+rVV10": {"on_each_member's_sign": {"agree": 2, "disagree": 0}, "on_each_pair's_order": {"agree": 1, "disagree": 0}, "mean_difference": -0.05, "mean_absolute_difference_as_percent_of_the_mean_size": 1.7, "mean_absolute_difference_in_changes_between_members_as_percent_of_their_mean_size": 5.3}, "rev-vdW-DF2 against r²SCAN+rVV10": {"on_each_member's_sign": {"agree": 2, "disagree": 0}, "on_each_pair's_order": {"agree": 1, "disagree": 0}, "mean_difference": -0.21, "mean_absolute_difference_as_percent_of_the_mean_size": 7.3, "mean_absolute_difference_in_changes_between_members_as_percent_of_their_mean_size": 21.1}, "CCSD(T) on a cluster against r²SCAN+rVV10": {"on_each_member's_sign": {"agree": 2, "disagree": 0}, "on_each_pair's_order": {"agree": 1, "disagree": 0}, "mean_difference": 0.04, "mean_absolute_difference_as_percent_of_the_mean_size": 5.2, "mean_absolute_difference_in_changes_between_members_as_percent_of_their_mean_size": 78.9}, "RPBE against r²SCAN+rVV10": {"on_each_member's_sign": {"agree": 2, "disagree": 0}, "on_each_pair's_order": {"agree": 0, "disagree": 0, "too_close_to_tell": 1}, "mean_difference": -0.345, "mean_absolute_difference_as_percent_of_the_mean_size": 12.0, "mean_absolute_difference_in_changes_between_members_as_percent_of_their_mean_size": 102.6}, "ωB97M-V on a cluster against r²SCAN+rVV10": {"on_each_member's_sign": {"agree": 2, "disagree": 0}, "on_each_pair's_order": {"agree": 1, "disagree": 0}, "mean_difference": 0.115, "mean_absolute_difference_as_percent_of_the_mean_size": 4.0, "mean_absolute_difference_in_changes_between_members_as_percent_of_their_mean_size": 28.9}}}, {"quantity": "the reaction energy, in eV", "methods_and_checks": ["Plane-wave PAW DFT on slabs in the DFT code, with no zero-point terms. A learned potential proposed the structures, r²SCAN+rVV10 converged them, and any other method is a single point on those. This sort of step missed our check against measurements. Against 6 measured barriers to the desorption of H₂ from Si, Ge and diamond, and of HCl and HBr from Ge, with zero-point terms added and the lowest of our mechanisms for each, r²SCAN+rVV10 was off by 0.33 eV on average (15% of their mean size), and too high in 4. On the same structures the error was 0.34 eV (15%) in HSE06-D3(BJ), 0.43 eV (19%) in rev-vdW-DF2, 0.49 eV (21%) in RPBE. Of 8 differences over 0.3 eV between those cases, r²SCAN+rVV10 had the right sign in 8, and was off by 0.63 eV (39%) on average. Most of the references rest on desorption peaks with an assumed prefactor, and are uncertain by about 15%. The largest misses, on diamond, are each for one mechanism. RPBE has no dispersion term, so can put a state that dispersion binds, as it does a large adsorbed molecule, far too high. The methods' agreement is therefore also counted without it. A value “on a cluster” is a hybrid's on the slab, corrected to the named method on a cluster that is cut from it, and so isn't independent of that hybrid's."], "members": [{"member": "Cl* + H* → HCl(g), at the two atoms of one dimer (Si–Cl and Si–H)", "note": "Its own record lists a doubt. In one of its states a bare dimer is flat, and the methods disagree on what that costs.", "r²SCAN+rVV10": 3.06, "CCSD(T) on a cluster": 2.95, "HSE06-D3(BJ)": 3.0, "rev-vdW-DF2": 2.81, "RPBE": 2.52, "ωB97M-V on a cluster": 3.12}, {"member": "H* + H* → H₂(g), at the two atoms of one dimer (Si–H and Si–H)", "r²SCAN+rVV10": 2.21, "CCSD(T) on a cluster": 2.16, "HSE06-D3(BJ)": 2.18, "rev-vdW-DF2": 1.96, "RPBE": 1.86, "ωB97M-V on a cluster": 2.3}], "agreement": {"margin": 0.03, "all methods but CCSD(T) on a cluster and RPBE and ωB97M-V on a cluster": {"on_each_member's_sign": {"agree": 2, "disagree": 0}, "on_each_pair's_order": {"agree": 1, "disagree": 0}}, "all methods": {"on_each_member's_sign": {"agree": 2, "disagree": 0}, "on_each_pair's_order": {"agree": 1, "disagree": 0}}, "HSE06-D3(BJ) against r²SCAN+rVV10": {"on_each_member's_sign": {"agree": 2, "disagree": 0}, "on_each_pair's_order": {"agree": 1, "disagree": 0}, "mean_difference": -0.045, "mean_absolute_difference_as_percent_of_the_mean_size": 1.7, "mean_absolute_difference_in_changes_between_members_as_percent_of_their_mean_size": 3.5}, "rev-vdW-DF2 against r²SCAN+rVV10": {"on_each_member's_sign": {"agree": 2, "disagree": 0}, "on_each_pair's_order": {"agree": 1, "disagree": 0}, "mean_difference": -0.25, "mean_absolute_difference_as_percent_of_the_mean_size": 9.5, "mean_absolute_difference_in_changes_between_members_as_percent_of_their_mean_size": 0.0}, "CCSD(T) on a cluster against r²SCAN+rVV10": {"on_each_member's_sign": {"agree": 2, "disagree": 0}, "on_each_pair's_order": {"agree": 1, "disagree": 0}, "mean_difference": -0.08, "mean_absolute_difference_as_percent_of_the_mean_size": 3.0, "mean_absolute_difference_in_changes_between_members_as_percent_of_their_mean_size": 7.1}, "RPBE against r²SCAN+rVV10": {"on_each_member's_sign": {"agree": 2, "disagree": 0}, "on_each_pair's_order": {"agree": 1, "disagree": 0}, "mean_difference": -0.445, "mean_absolute_difference_as_percent_of_the_mean_size": 16.9, "mean_absolute_difference_in_changes_between_members_as_percent_of_their_mean_size": 22.4}, "ωB97M-V on a cluster against r²SCAN+rVV10": {"on_each_member's_sign": {"agree": 2, "disagree": 0}, "on_each_pair's_order": {"agree": 1, "disagree": 0}, "mean_difference": 0.075, "mean_absolute_difference_as_percent_of_the_mean_size": 2.8, "mean_absolute_difference_in_changes_between_members_as_percent_of_their_mean_size": 3.5}}}]}